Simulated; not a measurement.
{"material": "amorphous SiO₂/largely crystalline HfO₂ with an oxide layer of 75% Y and 25% Ge", "family": "dipole layers between amorphous silica and largely crystalline hafnia", "design": {"dopant": "Y", "codopant": "Ge", "share": 25}, "added_cations_1e14_per_cm2": {"Ge": 1.81, "Y": 5.44}, "method": "Learned potentials made this structure. NEP89 quenched the two films, and PET-MAD relaxed them, and then, with every mass set to 25 u, melted the middle of the stack at 5000 K, held it at 3200 K for 4.5 ps, cooled it to 1400 K in 9 ps and then to 100 K, and relaxed it. r²SCAN at 500 eV (PAW, Γ point, dipole correction) then relaxed it for up to 12 steps, towards 0.12 eV/Å. Atoms tagged 0 stayed where the potentials put them, and those tagged 2 moved as one body. The undoped stacks' and crystalline oxides' values were calculated beforehand in the DFT code, with the same PAW files. A threshold shift is the vacuum step of a blank, which is the same stack with a layer of HfO₂, less this stack's.", "check_against_measurements": "This method missed its check: for six elements, differences between mean shifts were 0.32 V off, where 0.25 was allowed and predicting no change gives 0.44. That supports a large change's direction, and not its size. The other quantities are unchecked. No measured shift was compared for Ge. Measured with Y alone, in other stacks: −0.14 V for 0.1 nm of its oxide, and −0.22 V for 0.7 nm (Zheng et al., IEEE Transactions on Electron Devices, 2022).", "limits": "There is no silicon channel, gate metal or fixed charge, and the layer was put at the interface by hand. The potentials have no explicit long-range electrostatics. PET-MAD's energies favour large dipoles more than r²SCAN's do, so it probably exaggerates differences between layers. The slab's free faces can set its gap. The melt's height is fixed by an assumed volume for each oxide, which the added thickness mostly repeats.", "note": "This is one small glass. Its step scatters from glass to glass by 0.6 to 1.2 V, depending on the layer, so only the mean of many is a prediction. A state's shares are as the DFT code divides it among the atoms, and another division would give other shares.", "zero_of_the_shifts": "The blank only adds HfO₂ to HfO₂, which should shift nothing, yet its vacuum step lies 0.26 ± 0.05 V from that of the stack with no layer, for an unknown cause. So the zero of these shifts is unsure by about that much, and those from the blank were mostly more negative than the measured ones.", "threshold_shift_of_all_cells_V": {"mean": -0.322, "standard_error": 0.075, "cells": 128, "mean_from_the_stack_with_no_layer": -0.057}, "r2SCAN": {"vacuum_step_hafnia_less_silica_eV": -1.948, "slab_gap_eV": 3.941, "highest_filled_state_shares": {"O": 0.95, "Si": 0.02, "Hf": 0.01, "Y": 0.02, "Ge": 0.0}, "lowest_empty_state_shares": {"O": 0.39, "Si": 0.0, "Hf": 0.61, "Y": 0.0, "Ge": 0.0}, "threshold_shift_V": 0.777, "largest_force_left_eV_per_angstrom": 0.388, "dopants": {"Ge": {"effective_coordination_number": 3.93, "oxygen_bond_angstrom": 1.768, "share_of_its_oxygens_on_Si": 0.38, "share_of_its_oxygens_on_Hf": 0.25}, "Y": {"effective_coordination_number": 5.41, "oxygen_bond_angstrom": 2.27, "share_of_its_oxygens_on_Si": 0.52, "share_of_its_oxygens_on_Hf": 0.48}}, "Si_O_Si_bridges": 40, "oxygens_on_one_Si": 16, "O_O_bonds": 0}, "structure_from_the_learned_potentials": {"cell_angstrom": [10.5, 10.5, 29.0], "elements": "O O O O O Si Si O O O O O O O Si O O Si O O O Si Si Si Si O O Si O O O Si O Si O O O O O O O Si O O O Si O Si O O Si Si O O Si O Si O O Si Si O O O Si O Si O O Si O Si Hf Hf Hf Hf Hf O O O O Hf O O Hf O Hf Hf Hf O O O O Hf O Hf O O O O O O O O O O O O O O O Hf Hf O Hf O Hf O O O Hf O Hf O O O O Hf O Hf O Hf Hf Hf O O O O O O O O O Hf Y O O Ge Y Y O Y O O O O O O O Ge Y O O O Y", "tags": "111011110011111000011110100010110000011011011000010000010010110001100001212121212122212122111222111222212211211212212212111122111111212212212211111111111111111111111", "positions_angstrom": [[8.81, 4.71, 18.266], [2.801, 8.118, 10.634], [2.378, 4.648, 9.861], [6.349, 4.383, 5.656], [6.99, 8.958, 9.194], [4.102, 8.201, 11.682], [4.974, 4.957, 16.228], [5.034, 6.838, 11.465], [3.03, 7.819, 6.009], [0.044, 4.913, 8.387], [10.431, 0.376, 9.753], [7.033, 4.882, 11.226], [0.381, 2.576, 13.247], [2.794, 3.544, 12.204], [7.749, 9.351, 14.953], [4.617, 9.996, 6.177], [5.6, 1.878, 5.663], [1.66, 4.864, 8.443], [2.139, 3.711, 7.411], [3.483, 8.277, 13.205], [7.562, 7.484, 11.316], [1.802, 3.246, 13.488], [2.527, 9.038, 9.318], [7.954, 4.515, 5.921], [6.472, 6.377, 10.822], [3.749, 8.804, 8.358], [10.024, 2.492, 7.342], [2.183, 3.877, 5.79], [6.539, 2.63, 9.933], [4.959, 3.397, 7.736], [2.577, 0.077, 9.814], [7.668, 3.395, 10.816], [3.728, 3.622, 5.36], [8.817, 10.15, 6.057], [9.662, 0.844, 5.325], [1.021, 2.878, 5.195], [1.15, 9.013, 8.355], [1.676, 4.616, 14.344], [6.394, 6.435, 9.189], [2.187, 6.271, 7.848], [8.003, 2.605, 12.207], [2.739, 3.265, 10.616], [5.723, 0.973, 8.135], [9.446, 8.529, 9.848], [4.935, 9.573, 11.552], [6.803, 7.678, 8.208], [1.872, 5.429, 5.381], [10.202, 9.527, 8.839], [5.679, 7.827, 7.038], [5.692, 2.256, 13.868], [5.149, 3.364, 6.108], [10.038, 2.383, 5.714], [9.385, 9.998, 7.558], [8.171, 4.303, 7.536], [5.798, 0.552, 6.553], [4.031, 2.511, 9.98], [9.48, 3.697, 8.284], [8.848, 3.365, 5.174], [1.436, 2.334, 10.389], [4.233, 8.568, 6.843], [7.974, 8.841, 10.514], [8.982, 3.402, 9.816], [7.244, 10.468, 6.173], [8.555, 5.945, 5.404], [9.135, 7.288, 6.123], [5.771, 5.239, 17.653], [5.298, 2.354, 8.944], [8.223, 7.359, 7.482], [0.26, 7.228, 6.301], [1.817, 6.752, 6.336], [8.934, 8.699, 5.322], [1.306, 0.743, 10.524], [0.929, 1.327, 23.389], [4.842, 4.915, 19.601], [3.524, 3.077, 22.304], [10.463, 8.294, 19.619], [8.772, 6.577, 22.281], [2.301, 8.667, 15.592], [2.407, 4.826, 22.009], [2.694, 2.089, 14.314], [7.652, 4.828, 21.997], [2.401, 3.006, 18.155], [4.895, 3.081, 23.778], [7.337, 10.071, 23.814], [6.189, 1.325, 23.401], [1.209, 10.019, 20.031], [3.525, 6.579, 22.302], [7.775, 2.866, 18.279], [8.77, 10.077, 22.28], [2.081, 3.074, 23.826], [9.125, 10.011, 20.085], [9.058, 2.982, 20.172], [3.198, 4.923, 18.31], [6.189, 4.827, 23.398], [10.139, 3.076, 23.756], [0.933, 4.824, 23.391], [6.695, 0.988, 18.859], [3.794, 1.343, 18.153], [9.348, 4.678, 15.106], [4.934, 1.333, 21.819], [4.934, 8.327, 21.818], [7.338, 6.577, 23.812], [2.08, 6.577, 23.818], [6.364, 8.856, 14.223], [7.653, 8.326, 21.994], [10.181, 1.33, 21.8], [4.242, 3.397, 16.198], [1.336, 1.17, 18.101], [10.182, 8.331, 21.801], [0.833, 6.519, 16.258], [4.034, 10.084, 20.104], [6.191, 8.324, 23.396], [0.239, 8.582, 16.0], [7.337, 3.078, 23.814], [0.933, 8.328, 23.389], [3.672, 6.621, 20.191], [3.522, 10.08, 22.301], [4.893, 10.08, 23.773], [6.185, 6.42, 19.896], [2.078, 10.077, 23.822], [2.58, 10.12, 18.56], [9.156, 1.309, 18.127], [5.035, 1.562, 19.724], [6.648, 8.64, 18.797], [10.14, 6.578, 23.756], [4.893, 6.578, 23.778], [3.69, 3.105, 20.122], [5.002, 8.123, 19.758], [0.967, 6.405, 19.172], [2.415, 6.739, 17.656], [1.028, 3.206, 19.634], [10.221, 4.811, 19.684], [8.77, 3.078, 22.281], [10.456, 1.326, 19.666], [2.406, 1.329, 22.006], [10.182, 4.825, 21.803], [8.938, 8.253, 15.113], [2.408, 8.33, 22.008], [4.932, 4.832, 21.818], [9.283, 8.383, 17.918], [10.137, 10.083, 23.755], [7.653, 1.326, 22.003], [1.244, 8.64, 17.921], [7.965, 10.064, 18.254], [4.422, 8.182, 15.147], [9.093, 6.654, 20.129], [3.77, 8.32, 18.081], [4.38, 2.027, 14.976], [9.62, 0.908, 12.768], [7.496, 3.684, 14.5], [0.297, 10.167, 14.788], [2.251, 10.245, 13.964], [3.86, 6.206, 16.145], [7.998, 10.141, 11.459], [7.294, 2.86, 16.442], [1.159, 0.195, 12.04], [7.351, 9.854, 16.431], [5.982, 5.152, 15.004], [8.084, 0.219, 14.105], [0.462, 4.854, 15.613], [7.66, 6.613, 18.33], [6.159, 3.319, 19.507], [1.081, 3.876, 16.945], [4.273, 0.241, 15.049], [6.24, 0.225, 12.791]]}, "structure_after_r2SCAN": {"cell_angstrom": [10.5, 10.5, 29.0], "elements": "O O O O O Si Si O O O O O O O Si O O Si O O O Si Si Si Si O O Si O O O Si O Si O O O O O O O Si O O O Si O Si O O Si Si O O Si O Si O O Si Si O O O Si O Si O O Si O Si Hf Hf Hf Hf Hf O O O O Hf O O Hf O Hf Hf Hf O O O O Hf O Hf O O O O O O O O O O O O O O O Hf Hf O Hf O Hf O O O Hf O Hf O O O O Hf O Hf O Hf Hf Hf O O O O O O O O O Hf Y O O Ge Y Y O Y O O O O O O O Ge Y O O O Y", "tags": "111011110011111000011110100010110000011011011000010000010010110001100001212121212122212122111222111222212211211212212212111122111111212212212211111111111111111111111", "positions_angstrom": [[8.508, 4.759, 17.742], [2.766, 8.121, 10.606], [2.397, 4.674, 9.857], [6.349, 4.383, 5.656], [7.009, 8.934, 9.212], [4.112, 8.206, 11.592], [4.793, 5.002, 15.727], [5.031, 6.833, 11.388], [3.03, 7.819, 6.009], [0.044, 4.913, 8.387], [10.387, 0.4, 9.696], [7.019, 4.835, 11.238], [0.218, 2.578, 13.096], [2.71, 3.512, 12.181], [7.539, 9.114, 14.581], [4.617, 9.996, 6.177], [5.6, 1.878, 5.663], [1.66, 4.864, 8.443], [2.139, 3.711, 7.411], [3.516, 8.338, 13.109], [7.608, 7.408, 11.288], [1.665, 3.138, 13.401], [2.518, 9.057, 9.303], [7.954, 4.515, 5.921], [6.474, 6.346, 10.796], [3.749, 8.804, 8.358], [10.024, 2.492, 7.342], [2.183, 3.877, 5.79], [6.501, 2.62, 9.894], [4.959, 3.397, 7.736], [2.543, 0.11, 9.77], [7.643, 3.355, 10.754], [3.728, 3.622, 5.36], [8.817, 10.15, 6.057], [9.662, 0.844, 5.325], [1.021, 2.878, 5.195], [1.15, 9.013, 8.355], [1.558, 4.411, 14.396], [6.415, 6.405, 9.166], [2.187, 6.271, 7.848], [7.912, 2.495, 12.111], [2.701, 3.267, 10.586], [5.723, 0.973, 8.135], [9.489, 8.492, 9.84], [4.899, 9.585, 11.334], [6.803, 7.678, 8.208], [1.872, 5.429, 5.381], [10.202, 9.527, 8.839], [5.679, 7.827, 7.038], [5.465, 2.224, 13.491], [5.149, 3.364, 6.108], [10.038, 2.383, 5.714], [9.385, 9.998, 7.558], [8.171, 4.303, 7.536], [5.798, 0.552, 6.553], [3.999, 2.497, 9.975], [9.48, 3.697, 8.284], [8.848, 3.365, 5.174], [1.386, 2.378, 10.282], [4.233, 8.568, 6.843], [8.021, 8.77, 10.504], [8.971, 3.387, 9.804], [7.244, 10.468, 6.173], [8.555, 5.945, 5.404], [9.135, 7.288, 6.123], [5.609, 5.293, 17.139], [5.253, 2.339, 8.927], [8.223, 7.359, 7.482], [0.26, 7.228, 6.301], [1.817, 6.752, 6.336], [8.934, 8.699, 5.322], [1.257, 0.789, 10.448], [0.747, 1.341, 22.82], [4.682, 4.943, 19.035], [3.342, 3.091, 21.735], [10.303, 8.26, 19.121], [8.59, 6.591, 21.712], [2.168, 8.612, 15.361], [2.225, 4.84, 21.44], [2.54, 1.943, 14.176], [7.47, 4.842, 21.427], [2.196, 3.031, 17.8], [4.712, 3.095, 23.208], [7.154, 10.085, 23.245], [6.006, 1.339, 22.831], [1.022, 10.08, 19.496], [3.342, 6.593, 21.732], [7.568, 2.876, 17.729], [8.588, 10.091, 21.711], [1.899, 3.088, 23.256], [8.913, 10.046, 19.513], [8.866, 2.972, 19.57], [2.997, 4.924, 17.778], [6.007, 4.841, 22.828], [9.957, 3.09, 23.187], [0.751, 4.838, 22.822], [6.444, 0.982, 18.154], [3.585, 1.399, 17.637], [9.121, 4.731, 14.732], [4.752, 1.347, 21.25], [4.752, 8.341, 21.248], [7.156, 6.591, 23.243], [1.897, 6.591, 23.249], [6.245, 8.761, 13.691], [7.471, 8.34, 21.424], [9.999, 1.344, 21.23], [4.103, 3.447, 15.792], [1.131, 1.205, 17.536], [10.0, 8.345, 21.232], [0.646, 6.509, 15.858], [3.836, 10.108, 19.551], [6.008, 8.338, 22.827], [0.05, 8.517, 15.641], [7.155, 3.092, 23.245], [0.751, 8.342, 22.82], [3.496, 6.664, 19.592], [3.34, 10.094, 21.731], [4.711, 10.094, 23.203], [6.004, 6.452, 19.344], [1.896, 10.091, 23.252], [2.386, 10.165, 18.014], [8.93, 1.28, 17.534], [4.866, 1.562, 19.158], [6.624, 8.737, 18.631], [9.958, 6.592, 23.186], [4.711, 6.592, 23.208], [3.511, 3.119, 19.568], [4.859, 8.171, 19.228], [0.808, 6.427, 18.71], [2.303, 6.804, 17.155], [0.873, 3.124, 19.283], [10.073, 4.784, 19.013], [8.588, 3.092, 21.712], [10.24, 1.314, 19.101], [2.224, 1.343, 21.437], [9.999, 4.839, 21.234], [8.838, 8.147, 14.638], [2.226, 8.344, 21.439], [4.75, 4.846, 21.249], [9.181, 8.454, 17.362], [9.955, 10.097, 23.185], [7.47, 1.34, 21.434], [1.13, 8.59, 17.536], [7.763, 10.046, 17.716], [4.516, 8.372, 15.081], [8.919, 6.667, 19.547], [3.736, 8.397, 17.502], [4.276, 1.99, 14.724], [9.567, 0.781, 12.829], [7.286, 3.772, 14.022], [0.184, 10.164, 14.525], [2.224, 10.145, 13.762], [3.711, 6.266, 15.694], [8.056, 10.069, 11.448], [7.041, 2.874, 15.914], [1.11, 0.237, 11.955], [6.869, 9.067, 16.093], [5.773, 5.216, 14.493], [7.868, 0.162, 14.138], [0.172, 4.837, 15.393], [7.464, 6.688, 17.768], [5.968, 3.308, 18.972], [0.545, 4.067, 16.962], [4.219, 0.211, 14.928], [6.204, 0.279, 12.501]]}, "run_times": ["melt and quench of 2 cells with the learned potential PET-MAD, 64 runs (165 atoms): 2,286 to 6,324 s each on 4 vCPUs (AMD EPYC, Intel Xeon).", "r²SCAN relaxation, 128 runs (165 atoms): 93 to 1,275 s each on 16 vCPUs (AMD EPYC, Intel Xeon).", "HSE06 single point, 4 runs (165 atoms): 415 to 929 s each on 16 vCPUs (AMD EPYC, Intel Xeon)."]}